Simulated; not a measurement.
{"formula": "V2P", "space_group": "Pnma", "property": "electric field gradients and quadrupole couplings", "method": {"name": "r²SCAN", "program": "dft", "known_error": "In our tests on 74 crystals, 83 quadrupole couplings of various elements lay typically 10% from the measured ones, and within 25% four times in five, though small ones can be far off."}, "notes": ["The gradients are for atoms at rest. Vzz is the tensor's principal value of largest size. A coupling is the size of eQVzz/h, for the isotope's tabulated quadrupole moment Q (Stone, IAEA, INDC(NDS)-0833, 2021). A site's number counts its element's sites in the structure's order."], "caution": "Some of these results are doubtful; see the notes after them.", "values": {"sites": {"V1": {"Vzz_1e21_V_per_m2": 0.9, "asymmetry": 0.96, "Vzz_axis": "at 55° to its shortest bond (to P)", "isotope": "51V", "quadrupole_coupling_size_MHz": 1.13, "highest_NQR_line_MHz": 0.218}, "V2": {"Vzz_1e21_V_per_m2": -2.32, "asymmetry": 0.52, "Vzz_axis": "at 79° to its shortest bond (to P)", "isotope": "51V", "quadrupole_coupling_size_MHz": 2.92, "highest_NQR_line_MHz": 0.609}, "P": {"Vzz_1e21_V_per_m2": 2.83, "asymmetry": 0.26}}}, "structure": {"cell": {"a": 6.127, "b": 3.264, "c": 7.527}, "sites": [["V", "4c", 0.0424, 0.25, 0.168], ["V", "4c", 0.1393, 0.25, 0.5584], ["P", "4c", 0.251, 0.25, 0.8581]], "relaxed_in": "r²SCAN", "starting_structure": "a calculated one from the Materials Project"}, "ground_state": {"method": "r²SCAN", "program": "dft", "energy_above_hull_meV_per_atom": 0, "magnetic_order": "none"}, "notes_on_the_results": {"notes": ["By Löwdin's projections, V1's d orbitals hold 4.09 electrons, and dxy + dx²−y² − (dxz + dyz)/2 − dz² is +0.05, with z along the axis of Vzz; V2's d orbitals hold 4.16 electrons, and dxy + dx²−y² − (dxz + dyz)/2 − dz² is −0.08, with z along the axis of Vzz. These counts move charge from anions to cations, so they compare only between sites with like neighbours, and to about 0.03 electron. A positive imbalance makes Vzz more positive, but uneven p orbitals, which aren't counted, often outweigh it.", "At P, a coarser mesh of k-points may change the gradient by up to a quarter, or by 0.04 × 10²¹ V/m² where it is small.", "Where the asymmetry is near 1, Vzz's sign and axis say little.", "The remaining notes are on the crystal's structure and ground state.", "Learned potentials relaxed some other structures of this formula and put them higher, and DFT didn't calculate them, so one may still be lower."]}, "run_times": {"this_property": ["r²SCAN single point with electric field gradients (12 atoms, 1,176 k-points): 8 s on 16 vCPUs (AMD EPYC).", "r²SCAN single point with electric field gradients (12 atoms, 600 k-points): 15 s on 4 vCPUs (AMD EPYC).", "r²SCAN single point (12 atoms, 600 k-points): 23 s on 4 vCPUs (AMD EPYC).", "Together these used 4.7 vCPU-minutes."]}}